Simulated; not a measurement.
{"formula": "Mg5Rh3", "space_group": "Cmmm", "property": "orbital make-up of the electronic states", "method": {"name": "r²SCAN, with Löwdin's projections of the states", "program": "our DFT code", "known_error": "In our tests on 61 crystals, our DFT code and VASP agreed within 0.05 eV on a centre and 1 point on a share nine times in ten, but another choice of orbitals often changes a share by 10 to 60% of itself, and typically moves a centre by 0.1 eV, or by 0.3 for an early metal's d and 0.7 for a metal's p."}, "notes": ["Our DFT code projects the states on free atoms' orbitals, made orthogonal by Löwdin's method, and our own script averages over energy, so counts and shares are approximate.", "A shell's centre is the mean energy of the middle 80% of its filled states, over all its element's atoms, and its marks are the means around their 10% and 90% points. Its count includes its share of the bonds, so a formally empty shell has one too.", "Energies are from the Fermi level, and states are counted down to −12 eV. A shell may have gaps between its marks, so its centre is a mean and needn't be a level. Weight in a distant band can pull a mark far out, and the centre too.", "Densities of states are of both spins, and are converged to about 5%, except beside narrow peaks and in dips. Those at the Fermi level are averaged over about 0.1 eV, so beside a steep edge they take in its tail."], "caution": "Some of these results are doubtful; see the notes after them.", "values": {"filled_shells": {"Rh 4d": {"electrons_per_atom": 9.0, "centre_eV": -2.12, "lower_mark_eV": -3.5, "upper_mark_eV": -1.1}}, "states_at_the_fermi_level_per_eV_per_atom": 0.22, "mean_states_per_eV_per_atom_in_ranges_from_the_fermi_level": {"−1.5 to 0 eV": 0.75, "−0.3 to 0 eV": 0.18, "0 to 0.3 eV": 0.33, "0 to 1.5 eV": 0.38}, "shares_at_the_fermi_level_percent": {"Rh 4d": 37, "the rest": 63}, "states_at_the_fermi_level_per_eV_per_atom_of_its_element": {"Rh 4d": 0.21}}, "structure": {"cell": {"a": 6.579, "b": 8.713, "c": 4.406}, "sites": [["Mg", "2a", 0, 0, 0], ["Mg", "4e", 0.25, 0.25, 0], ["Mg", "4h", 0.2828, 0, 0.5], ["Rh", "2b", 0.5, 0, 0], ["Rh", "4j", 0, 0.2303, 0.5]], "relaxed_in": "r²SCAN", "starting_structure": "a calculated one from the Alexandria database"}, "ground_state": {"method": "r²SCAN", "program": "our DFT code", "energy_above_hull_meV_per_atom": 28, "magnetic_order": "none"}, "notes_on_the_results": {"notes": ["Within 1.5 eV of the Fermi level the density of states, per eV and atom and averaged over about 0.1 eV, is highest (2.78) at the lower end of that range. Within 1.5 eV of the Fermi level it is lowest (0.18) at −0.15 eV.", "The rest of the states lies in shells that aren't named, such as most elements' outer s, or in no orbital, as between the atoms. At the Fermi level it is so large that the named shells are a poor description. Most metals' empty p shells aren't projected on, so their neighbours' counts and shares take in part of that weight.", "The remaining notes are on the crystal's structure and ground state.", "Another structure of this formula, one from Alexandria in space group I4/mmm, lies 5 meV per atom below the crystal."]}, "run_times": {"this_property": ["Our DFT code, r²SCAN single point with density of states (8 atoms, 392 k-points, 2,535-point k-mesh for the density of states): 18 s on 16 vCPUs (Intel Xeon)."]}}